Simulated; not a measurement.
{"formula": "Mg4TeSe3", "space_group": "R3m", "property": "point defect", "of": {"defect": "Te on Se's site", "site": ["Se", "3a", 0, 0, 0.5547]}, "method": {"name": "HSE06 supercell at one k-point, with the atoms held where r²SCAN+rVV10 left them after a search in PBEsol, and corrected for its size", "program": "VASP 6.6.1, with our DFT code for the band gap and the permittivities, and pydefect 0.10.1 for the correction", "known_error": "This sort of defect wasn't checked systematically, but donors' levels deeper than 0.1 eV were 0.3 eV from measured ones on average, and anion vacancies' 0.5 eV."}, "notes": ["An electron that might trap itself beside it wasn't sought. Only the nearest neighbours are listed, so longer bonds may be left out.", "The remaining notes are on the crystal's structure and ground state.", "The gap in r²SCAN+rVV10 is typically 20 to 30% too narrow, by our tests.", "With spin–orbit coupling a gap in r²SCAN+rVV10 is usually too narrow, so it needn't be nearer the real one than the gap without."], "caution": "Some of these results are doubtful; see the notes after them.", "structure": {"cell": {"a": 4.278, "c": 42.023}, "sites": [["Mg", "3a", 0, 0, 0], ["Mg", "3a", 0, 0, 0.2403], ["Mg", "3a", 0, 0, 0.4936], ["Mg", "3a", 0, 0, 0.7467], ["Te", "3a", 0, 0, 0.3065], ["Se", "3a", 0, 0, 0.0611], ["Se", "3a", 0, 0, 0.5547], ["Se", "3a", 0, 0, 0.8078]], "relaxed_in": "r²SCAN+rVV10", "starting_structure": "a calculated one, made by putting other elements into a structure from the Materials Project or the Crystallography Open Database and relaxing it with the learned potential PET-OMat"}, "values": {"host_band_gap_eV": 2.46, "stable_charges": [0], "transition_levels": []}, "ground_state": {"method": "r²SCAN+rVV10", "program": "our DFT code", "energy_above_hull_meV_per_atom": 37, "magnetic_order": "none"}, "notes_on_the_results": {"notes": ["Charges from +2 to −2 were calculated, in a supercell of 56 atoms whose images lie 11.3 Å apart. There, at one mean-value k-point, away from Γ, VASP relaxed 18 defect structures with PBEsol, and then, with r²SCAN+rVV10, the best at each charge that the defect held. A relaxation stops, often at its first step in the second functional, once it is predicted to gain under 4 meV more in the first or 8 meV in the second, and that gain is counted. One that runs out of steps may have up to 50 meV left. The size correction (after Kumagai and Oba) uses a static permittivity of 6.9. Of three sites it is on the one that is lowest at a charge of 0, by 0.00 and 0.01 eV in PBEsol. Its other charges were started only there, and on another site its levels may differ.", "VASP then ran HSE06 on one of the defect's structures and on the perfect cell, with the atoms held. Those are the states that were stable in r²SCAN or might become so, and the hybrid hasn't tested any other charge. The valence-band top is the perfect cell's highest level, moved by r²SCAN's step from its k-point to the true top, and the gap of 2.5 eV is HSE06's by our DFT code. These values leave out spin–orbit coupling, which narrows the ground state's gap by 0.27 eV.", "The defect is neutral at every Fermi level, with no level found in the gap. No positive state was found to be stable in the gap. No negative state was found to be stable in the gap.", "Counting from the valence-band top, the study from r²SCAN+rVV10's energies, in the same gap, has no level in the gap.", "At a charge of 0, it has 4 Mg at 2.74 to 2.76 Å, where Se had 4 Mg at 2.57 to 2.60 Å.", "HSE06 often makes so wide a gap too narrow, by a few tenths of an eV or, in the widest, by over 2 eV, so levels may lie further from one edge or both than is given, and one just inside the true gap may be missed."]}, "run_times": {"this_property": ["Our DFT code, r²SCAN single point, 2 runs (8 atoms): 5 s (49 k-points) and 6 s (196 k-points) on 4 vCPUs (AMD EPYC 9R45).", "Our DFT code, r²SCAN single point with band energies, 3 runs (8 atoms): from 6 s (49 k-points, bands at 8 k-points) to 15 s (49 k-points, bands at 41 k-points) on 4 vCPUs, summing to 30 s.", "Our DFT code, HSE06 single point with band energies (8 atoms, 49 k-points, bands at 1 k-point): 48 s on 16 vCPUs (Intel Xeon).", "Our DFT code, r²SCAN DFPT Γ-point phonons, permittivity and Born charges with their ground state (8 atoms, 100 k-points, further k-points of its own for the field's response): 5 s on one H100 GPU.", "pydefect, finite-size charge corrections, 14 runs: 2 to 3 s each on 4 vCPUs, summing to 35 s.", "Its runs, timed or not, include those on the perfect crystal, and the semilocal search for the defect's structures."]}}